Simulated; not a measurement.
{"formula": "EuCoAs2", "space_group": "Cmcm", "property": "orbital make-up of the electronic states", "method": {"name": "r²SCAN, with Löwdin's projections of the states", "program": "our DFT code", "known_error": "In our tests on 61 crystals, our DFT code and VASP agreed within 0.05 eV on a centre and 1 point on a share nine times in ten, but another choice of orbitals often changes a share by 10 to 60% of itself, and typically moves a centre by 0.1 eV, or by 0.3 for an early metal's d and 0.7 for a metal's p."}, "notes": ["Our DFT code projects the states on free atoms' orbitals, made orthogonal by Löwdin's method, and our own script averages over energy, so counts and shares are approximate.", "A shell's centre is the mean energy of the middle 80% of its filled states, over all its element's atoms, and its marks are the means around their 10% and 90% points. Its count includes its share of the bonds, so a formally empty shell has one too.", "Energies are from the Fermi level, and states are counted down to −12 eV, or −17 for Eu 5d, As 4s and As 4p. A shell may have gaps between its marks, so its centre is a mean and needn't be a level. Weight in a distant band can pull a mark far out, and the centre too.", "Densities of states are of both spins, and are converged to about 5%, except beside narrow peaks and in dips. Those at the Fermi level are averaged over about 0.1 eV, so beside a steep edge they take in its tail.", "The rest of the states lies in shells that aren't named, such as most elements' outer s, or in no orbital, as between the atoms. Most metals' empty p shells aren't projected on, so their neighbours' counts and shares take in part of that weight.", "The d shell of Eu is wide enough to take in part of the neighbours' states, so its weight in the filled states and at the Fermi level can be too high.", "These states are calculated without spin–orbit coupling, which would split Eu 4f.", "The remaining notes are on the crystal's structure and ground state.", "r²SCAN puts Eu's filled 4f levels too high, which narrows the gap of a compound of divalent Eu or closes it, and its volume can be 5% too small. r²SCAN puts the magnetic metals Cr, Fe and Co too low in energy beside many of their compounds, so one that has been made can seem unstable, most of all where that element is among its competing phases.", "r²SCAN can give a metal moments that are too large, or that the real one lacks, and can choose the wrong order."], "caution": "The crystal's structure or ground state is in some doubt; see the notes after the results.", "values": {"filled_shells": {"Eu 5d": {"electrons_per_atom": 1.9, "centre_eV": null, "lower_mark_eV": null, "upper_mark_eV": -0.6}, "Eu 4f": {"electrons_per_atom": 6.8, "centre_eV": -0.44, "lower_mark_eV": -0.7, "upper_mark_eV": -0.3}, "Co 3d": {"electrons_per_atom": 7.9, "centre_eV": -1.83, "lower_mark_eV": -4.0, "upper_mark_eV": -0.7}, "As 4s": {"electrons_per_atom": 1.6, "centre_eV": -11.44, "lower_mark_eV": -13.0, "upper_mark_eV": -6.5}, "As 4p": {"electrons_per_atom": 3.5, "centre_eV": -3.75, "lower_mark_eV": -6.3, "upper_mark_eV": -1.2}}, "states_at_the_fermi_level_per_eV_per_atom": 0.67, "mean_states_per_eV_per_atom_in_ranges_from_the_fermi_level": {"−1.5 to 0 eV": 1.99, "−0.3 to 0 eV": 0.97, "0 to 0.3 eV": 0.52, "0 to 1.5 eV": 0.44}, "shares_at_the_fermi_level_percent": {"Co 3d": 34, "Eu 4f": 29, "As 4p": 20, "Eu 5d": 10, "As 4s": 3, "the rest": 3}, "states_at_the_fermi_level_per_eV_per_atom_of_its_element": {"Eu 5d": 0.26, "Eu 4f": 0.78, "Co 3d": 0.92, "As 4s": 0.043, "As 4p": 0.27}}, "structure": {"cell": {"a": 4.268, "b": 16.061, "c": 4.399}, "sites": [["Eu", "4c", 0, 0.1062, 0.25], ["Co", "4c", 0, 0.3122, 0.25], ["As", "4c", 0, 0.4537, 0.25], ["As", "4c", 0, 0.7477, 0.25]], "relaxed_in": "r²SCAN", "starting_structure": "a calculated one from the Alexandria database"}, "ground_state": {"method": "r²SCAN", "program": "our DFT code", "energy_above_hull_meV_per_atom": 22, "magnetic_order": "antiferromagnetic"}, "notes_on_the_results": {"notes": ["Part of Eu 5d lies far down, among the s bands, which pull its lower mark down to −11.9 eV, and can pull its centre too, which comes out at −4.08 eV, so neither is given as a value.", "Within 1.5 eV of the Fermi level the density of states, per eV and atom and averaged over about 0.1 eV, is highest (5.53) at −0.45 eV. It stays above half of that from −0.58 to −0.28 eV. Within 1.5 eV of the Fermi level it is lowest (0.38) at +0.80 eV.", "The remaining notes are on the crystal's structure and ground state.", "In its magnetic order, a distortion shifts atoms by up to 0.02 Å, which is averaged out in the structure that is given."]}, "run_times": {"this_property": ["Our DFT code, r²SCAN single point with density of states (16 atoms, 200 k-points, 960-point k-mesh for the density of states, spin-polarised): 3.5 min on 16 vCPUs (Intel Xeon)."]}}